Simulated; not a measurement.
{"formula": "Ag2Au4Sn3", "space_group": "C2/m", "property": "Mössbauer parameters", "of": {"nucleus": "197Au"}, "method": {"name": "r²SCAN", "program": "dft", "known_error": "Those of linear gold(I) were 11 to 38% too small, and those of square-planar gold(III) up to 1.9 mm/s off, most of all where the measured one is near zero."}, "notes": ["Spin–orbit coupling is left out, which can move the gradients at and beside Au and Sn. In our tests it moved some heavy elements' by next to nothing, and Bi's in Bi₂Se₃ by over half.", "The line was fitted to shifts from −1.47 to +2.45 mm/s, so one outside that range may be further off."], "caution": "The crystal's structure or ground state is in some doubt; see the notes after the results.", "values": {"sites": {"Au1": {"isomer_shift_mm_per_s": null, "quadrupole_splitting_mm_per_s": 1.42, "Vzz_1e21_V_per_m2": 13.4, "asymmetry": 0.02, "Vzz_axis": "at 74° to its shortest bond (to Sn)"}, "Au2": {"isomer_shift_mm_per_s": null, "quadrupole_splitting_mm_per_s": 0.58, "Vzz_1e21_V_per_m2": 5.48, "asymmetry": 0.01, "Vzz_axis": "towards a neighbouring Sn"}}}, "structure": {"cell": {"a": 7.927, "b": 4.585, "c": 11.345, "beta": 103.52}, "sites": [["Ag", "4i", 0.2663, 0, 0.8023], ["Au", "4i", 0.1006, 0, 0.2969], ["Au", "4i", 0.3657, 0, 0.0954], ["Sn", "2a", 0, 0, 0], ["Sn", "4i", 0.4561, 0, 0.3625]], "relaxed_in": "r²SCAN", "starting_structure": "a calculated one from the Alexandria database"}, "ground_state": {"method": "r²SCAN", "program": "dft", "energy_above_hull_meV_per_atom": 88, "magnetic_order": "none"}, "notes_on_the_results": {"notes": ["The parameters are for atoms at rest. Velocities are for the γ ray of 77.3 keV. The splitting has the sign of eQVzz, for the ground level's tabulated quadrupole moment Q of +547 mb (Stone, IAEA, INDC(NDS)-0833, 2021). A site's number counts its element's sites in the structure's order.", "At Au1 the isomer shift comes out as +3.38 mm/s.", "At Au2 the isomer shift comes out as +2.44 mm/s.", "By Löwdin's projections in the DFT code, Au1's d orbitals hold 9.69 electrons, and dxy + dx²−y² − (dxz + dyz)/2 − dz² is −0.07, with z along the axis of Vzz; Au2's d orbitals hold 9.72 electrons, and dxy + dx²−y² − (dxz + dyz)/2 − dz² is −0.02, with z along the axis of Vzz. These counts move charge from anions to cations, so they compare only between sites with like neighbours, and to about 0.03 electron. A positive imbalance makes Vzz more positive, but uneven p orbitals, which aren't counted, often outweigh it.", "The isomer shift is against a source in Pt, from the density at the nucleus by a straight line that is fitted to the measured shifts of 12 sites. It misses those by nearly a fifth of their range, so the shift isn't given as a value.", "The remaining notes are on the crystal's structure and ground state.", "The crystal's relaxation moved far from the starting structure.", "The crystal's structure is within 0.1 Å of space group R-3m."]}, "run_times": {"this_property": ["r²SCAN single point with electric field gradients (9 atoms, 2,166 k-points): 2.3 min on 16 vCPUs (Intel Xeon).", "r²SCAN single point with electric field gradients on a coarser k-mesh as a check (9 atoms, 980 k-points): 5.0 min on 4 vCPUs (Intel Xeon).", "r²SCAN single point (9 atoms, 484 k-points): 17 s on 16 vCPUs (Intel Xeon).", "Together these used 61 vCPU-minutes."]}}